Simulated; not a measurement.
{"formula": "HfNi14Ga", "space_group": "P4/mmm", "property": "Bader charges", "method": {"name": "r²SCAN, with Bader's analysis of the density", "program": "our DFT code", "known_error": "In our tests on over 100 crystals, our DFT code's and VASP's mean charges of an element differed by 0.01 e in the median, and by about 0.3 e at most, in perchlorates, where our DFT code's match a calculation with all the electrons."}, "notes": ["Sites are numbered by element in the order of the structure's list, and are given only where an element's atoms differ by 0.05 e or more.", "A Bader charge is not an oxidation state: in a salt it's usually smaller, and in an alloy it also counts how the atoms share the space.", "Our own script averages the atoms' charges, and gives any maximum of the density on a bond between two like atoms of a non-metal or metalloid to those atoms.", "Electrons between the atoms, as in an electride, count as an atom's unless the density has a maximum there.", "The values leave out spin–orbit coupling.", "The remaining notes are on the crystal's structure and ground state.", "r²SCAN can give a metal moments that are too large, or that the real one lacks, and can choose the wrong order."], "caution": "The crystal's structure or ground state is in some doubt; see the notes after the results.", "values": {"mean_charges_e": {"Hf": 1.53, "Ni": -0.14, "Ga": 0.46}, "charges_of_unlike_sites_e": {"Ni1": 0.07, "Ni2": 0.0, "Ni3": -0.01, "Ni4": -0.35, "Ni5": -0.17}, "mean_basin_volumes_Å3": {"Hf": 11.6, "Ni": 11.2, "Ga": 11.3}}, "structure": {"cell": {"a": 5.025, "c": 7.111}, "sites": [["Hf", "1a", 0, 0, 0], ["Ni", "1b", 0, 0, 0.5], ["Ni", "1d", 0.5, 0.5, 0.5], ["Ni", "2e", 0, 0.5, 0.5], ["Ni", "2f", 0, 0.5, 0], ["Ni", "8r", 0.2538, 0.2538, 0.262], ["Ga", "1c", 0.5, 0.5, 0]], "relaxed_in": "r²SCAN", "starting_structure": "a calculated one from the Alexandria database"}, "ground_state": {"method": "r²SCAN", "program": "our DFT code", "energy_above_hull_meV_per_atom": 63, "magnetic_order": "ferromagnetic", "kind_of_order_is_decided_in_this_method": false}, "notes_on_the_results": {"notes": ["The remaining notes are on the crystal's structure and ground state.", "The magnetic order is undecided, since the lowest states are too close to rank with confidence."]}, "run_times": {"this_property": ["Our DFT code, r²SCAN single point with Bader charges (16 atoms, 1,176 k-points, spin-polarised): 3.5 min on 16 vCPUs (Intel Xeon)."]}}